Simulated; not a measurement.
{"material": "amorphous SiO₂/largely crystalline HfO₂ with an oxide layer of 50% Ga and 50% In", "family": "dipole layers between amorphous silica and largely crystalline hafnia", "design": {"dopant": "Ga", "codopant": "In", "share": 50}, "added_cations_1e14_per_cm2": {"Ga": 3.63, "In": 3.63}, "method": "Learned potentials made this structure. NEP89 quenched the two films, and PET-MAD relaxed them, and then, with every mass set to 25 u, melted the middle of the stack at 5000 K, held it at 3200 K for 4.5 ps, cooled it to 1400 K in 9 ps and then to 100 K, and relaxed it. r²SCAN at 500 eV (PAW, Γ point, dipole correction) then relaxed it for up to 12 steps, towards 0.12 eV/Å. Atoms tagged 0 stayed where the potentials put them, and those tagged 2 moved as one body. The undoped stacks' and crystalline oxides' values were calculated beforehand in the DFT code, with the same PAW files. A threshold shift is the vacuum step of a blank, which is the same stack with a layer of HfO₂, less this stack's.", "check_against_measurements": "This method missed its check: for six elements, differences between mean shifts were 0.32 V off, where 0.25 was allowed and predicting no change gives 0.44. That supports a large change's direction, and not its size. The other quantities are unchecked. No measured shift was compared for Ga. No measured shift was compared for In.", "limits": "There is no silicon channel, gate metal or fixed charge, and the layer was put at the interface by hand. The potentials have no explicit long-range electrostatics. PET-MAD's energies favour large dipoles more than r²SCAN's do, so it probably exaggerates differences between layers. The slab's free faces can set its gap. The melt's height is fixed by an assumed volume for each oxide, which the added thickness mostly repeats.", "note": "This is one small glass. Its step scatters from glass to glass by 0.6 to 1.2 V, depending on the layer, so only the mean of many is a prediction. A state's shares are as the DFT code divides it among the atoms, and another division would give other shares.", "zero_of_the_shifts": "The blank only adds HfO₂ to HfO₂, which should shift nothing, yet its vacuum step lies 0.26 ± 0.05 V from that of the stack with no layer, for an unknown cause. So the zero of these shifts is unsure by about that much, and those from the blank were mostly more negative than the measured ones. This layer's mean shift is negative from the blank and positive from the stack with no layer, so the calculation doesn't show which way it moves a threshold.", "threshold_shift_of_all_cells_V": {"mean": -0.091, "standard_error": 0.069, "cells": 128, "mean_from_the_stack_with_no_layer": 0.173}, "r2SCAN": {"vacuum_step_hafnia_less_silica_eV": -1.466, "slab_gap_eV": 2.765, "highest_filled_state_shares": {"Si": 0.02, "O": 0.95, "Hf": 0.02, "Ga": 0.01, "In": 0.0}, "lowest_empty_state_shares": {"Si": 0.04, "O": 0.5, "Hf": 0.04, "Ga": 0.04, "In": 0.38}, "threshold_shift_V": -0.616, "largest_force_left_eV_per_angstrom": 0.104, "dopants": {"Ga": {"effective_coordination_number": 3.93, "oxygen_bond_angstrom": 1.854, "share_of_its_oxygens_on_Si": 0.47, "share_of_its_oxygens_on_Hf": 0.6}, "In": {"effective_coordination_number": 4.72, "oxygen_bond_angstrom": 2.142, "share_of_its_oxygens_on_Si": 0.39, "share_of_its_oxygens_on_Hf": 0.67}}, "Si_O_Si_bridges": 38, "oxygens_on_one_Si": 21, "O_O_bonds": 0}, "structure_from_the_learned_potentials": {"cell_angstrom": [10.5, 10.5, 29.0], "elements": "Si Si Si O O Si O Si O O O O O Si O Si O Si O O O Si O O Si O O O O O Si Si Si O Si Si O Si O O O O Si O Si O O O O O Si Si O O O Si Si O O O Si O O Si O O O O O O O O Hf O O O Hf O O O O O O O O O O O Hf Hf O O O O Hf O Hf Hf Hf Hf Hf O O O O Hf O Hf O Hf Hf O O O O Hf O O Hf O Hf Hf Hf O O Hf Hf O Hf Hf O O O O Hf O O O O O O O O O O O O Ga In In O Ga O O O In O O In Ga O Ga O O", "tags": "10000010011110101010001000001111110011000001101000111111111011110110100012221221221222211111122111212121121212221121112221122111221221211122122111111111111111111111", "positions_angstrom": [[6.229, 8.934, 11.799], [4.351, 6.326, 8.934], [2.448, 8.462, 8.086], [2.838, 4.144, 6.246], [7.627, 9.33, 5.388], [5.653, 1.527, 7.835], [5.125, 0.787, 9.151], [7.677, 0.293, 6.082], [6.146, 0.677, 6.516], [8.152, 4.99, 12.147], [9.37, 7.273, 12.243], [4.002, 6.25, 10.529], [4.108, 9.188, 15.331], [7.079, 5.138, 6.188], [6.998, 6.426, 15.036], [1.261, 4.443, 6.495], [1.916, 3.95, 10.382], [0.442, 7.311, 6.436], [5.123, 9.064, 10.566], [1.574, 8.473, 6.702], [0.241, 3.421, 5.694], [9.214, 2.897, 6.011], [9.161, 2.676, 12.936], [8.537, 1.519, 5.352], [8.112, 7.9, 6.018], [5.745, 7.101, 8.776], [7.882, 7.853, 7.639], [10.353, 6.924, 7.887], [9.817, 3.801, 10.393], [10.205, 10.306, 11.714], [0.06, 7.582, 9.363], [9.048, 10.051, 10.676], [8.087, 6.567, 11.599], [0.368, 6.159, 10.184], [7.291, 6.694, 8.628], [4.309, 4.074, 6.924], [7.561, 9.755, 11.325], [7.135, 6.99, 16.518], [3.362, 9.729, 8.434], [4.557, 2.524, 7.236], [8.149, 4.062, 5.626], [8.451, 0.153, 7.5], [8.473, 1.536, 8.368], [9.474, 8.693, 9.811], [4.198, 10.166, 9.802], [7.405, 5.312, 7.78], [1.463, 8.382, 9.367], [3.285, 7.091, 8.0], [7.002, 2.208, 8.438], [9.685, 7.836, 5.584], [5.077, 10.341, 14.553], [9.429, 3.96, 11.971], [8.105, 6.438, 9.978], [2.65, 2.819, 16.917], [0.338, 4.626, 12.646], [1.136, 3.118, 16.399], [3.042, 0.543, 12.56], [8.944, 0.941, 9.797], [2.14, 9.896, 13.311], [4.376, 4.826, 8.359], [3.536, 6.066, 12.06], [6.724, 7.348, 11.939], [1.955, 1.838, 12.664], [0.624, 4.578, 9.682], [0.984, 4.418, 8.115], [3.259, 0.298, 10.972], [4.341, 0.901, 13.425], [9.368, 2.627, 7.608], [9.185, 4.746, 15.484], [7.318, 6.586, 5.454], [1.026, 5.926, 5.858], [5.529, 4.662, 5.998], [9.106, 1.588, 18.4], [3.862, 6.463, 21.826], [6.349, 1.217, 23.585], [3.862, 9.963, 21.828], [3.262, 5.162, 17.049], [6.391, 6.464, 21.628], [1.144, 6.459, 21.649], [1.258, 4.787, 16.237], [6.348, 4.715, 23.582], [3.549, 1.21, 23.646], [5.102, 1.201, 19.968], [8.789, 8.211, 23.648], [1.103, 4.71, 23.605], [6.349, 8.22, 23.578], [9.118, 2.956, 21.834], [2.32, 4.808, 18.876], [6.339, 9.842, 19.556], [3.975, 8.363, 17.421], [5.133, 8.193, 19.994], [0.083, 4.72, 20.082], [7.29, 5.954, 17.76], [6.391, 9.97, 21.624], [2.4, 6.461, 23.229], [2.916, 6.983, 16.188], [1.191, 6.464, 19.541], [8.707, 2.958, 14.942], [10.236, 1.208, 22.129], [3.87, 1.168, 17.925], [7.642, 9.962, 23.213], [7.56, 0.912, 19.444], [1.145, 9.962, 21.648], [5.543, 4.672, 19.983], [2.594, 10.038, 17.651], [2.4, 2.959, 23.228], [0.686, 7.135, 14.471], [10.233, 4.708, 22.131], [7.622, 8.199, 19.345], [7.641, 6.461, 23.216], [2.4, 9.961, 23.229], [9.118, 9.959, 21.832], [0.018, 8.306, 19.981], [2.514, 1.5, 19.426], [6.393, 2.96, 21.626], [1.267, 3.077, 19.555], [4.583, 1.11, 15.833], [5.329, 2.74, 17.754], [7.641, 2.958, 23.215], [3.549, 8.211, 23.645], [4.98, 4.713, 22.109], [10.28, 6.262, 15.998], [6.135, 6.503, 19.325], [1.146, 2.955, 21.646], [3.864, 2.962, 21.83], [8.322, 9.978, 15.935], [6.39, 2.849, 19.487], [0.372, 2.448, 15.141], [4.979, 8.214, 22.107], [4.981, 1.213, 22.109], [9.313, 10.003, 17.804], [1.104, 8.212, 23.606], [8.787, 4.708, 23.646], [4.502, 6.348, 18.091], [10.234, 8.211, 22.131], [8.441, 1.573, 16.381], [10.449, 1.347, 19.934], [8.131, 3.27, 18.762], [1.105, 1.212, 23.606], [8.791, 1.207, 23.647], [0.243, 2.814, 17.75], [9.119, 6.46, 21.836], [3.548, 4.712, 23.644], [2.523, 7.888, 19.052], [3.446, 4.525, 12.588], [6.034, 8.071, 16.966], [4.44, 4.368, 15.638], [9.272, 8.276, 18.546], [2.772, 8.012, 14.242], [0.302, 0.678, 13.393], [9.662, 10.186, 14.669], [1.984, 3.578, 12.124], [5.111, 10.072, 18.011], [5.515, 9.318, 13.171], [4.451, 6.685, 13.27], [1.604, 9.897, 19.515], [6.641, 10.412, 15.062], [10.449, 6.826, 17.93], [5.636, 5.258, 14.21], [0.439, 6.552, 12.695], [6.699, 3.357, 14.713], [5.372, 2.738, 15.866], [2.184, 6.977, 12.318], [8.618, 7.818, 16.391]]}, "structure_after_r2SCAN": {"cell_angstrom": [10.5, 10.5, 29.0], "elements": "Si Si Si O O Si O Si O O O O O Si O Si O Si O O O Si O O Si O O O O O Si Si Si O Si Si O Si O O O O Si O Si O O O O O Si Si O O O Si Si O O O Si O O Si O O O O O O O O Hf O O O Hf O O O O O O O O O O O Hf Hf O O O O Hf O Hf Hf Hf Hf Hf O O O O Hf O Hf O Hf Hf O O O O Hf O O Hf O Hf Hf Hf O O Hf Hf O Hf Hf O O O O Hf O O O O O O O O O O O O Ga In In O Ga O O O In O O In Ga O Ga O O", "tags": "10000010011110101010001000001111110011000001101000111111111011110110100012221221221222211111122111212121121212221121112221122111221221211122122111111111111111111111", "positions_angstrom": [[6.205, 8.978, 11.776], [4.351, 6.326, 8.934], [2.448, 8.462, 8.086], [2.838, 4.144, 6.246], [7.627, 9.33, 5.388], [5.653, 1.527, 7.835], [5.148, 0.775, 9.145], [7.677, 0.293, 6.082], [6.146, 0.677, 6.516], [8.151, 5.066, 12.137], [9.338, 7.376, 12.223], [4.002, 6.278, 10.515], [4.166, 9.468, 15.257], [7.079, 5.138, 6.188], [7.012, 6.784, 14.908], [1.261, 4.443, 6.495], [1.925, 4.029, 10.382], [0.442, 7.311, 6.436], [5.06, 9.075, 10.58], [1.574, 8.473, 6.702], [0.241, 3.421, 5.694], [9.214, 2.897, 6.011], [9.205, 2.757, 12.869], [8.537, 1.519, 5.352], [8.112, 7.9, 6.018], [5.745, 7.101, 8.776], [7.882, 7.853, 7.639], [10.353, 6.924, 7.887], [9.812, 3.853, 10.357], [10.162, 10.298, 11.735], [0.059, 7.607, 9.349], [9.043, 10.064, 10.652], [8.078, 6.639, 11.59], [0.35, 6.198, 10.183], [7.291, 6.694, 8.628], [4.309, 4.074, 6.924], [7.538, 9.744, 11.233], [7.21, 7.294, 16.399], [3.362, 9.729, 8.434], [4.557, 2.524, 7.236], [8.149, 4.062, 5.626], [8.451, 0.153, 7.5], [8.473, 1.536, 8.368], [9.483, 8.729, 9.772], [4.177, 10.191, 9.792], [7.405, 5.312, 7.78], [1.467, 8.389, 9.363], [3.285, 7.091, 8.0], [7.002, 2.208, 8.438], [9.685, 7.836, 5.584], [5.132, 10.597, 14.452], [9.439, 4.06, 11.924], [8.102, 6.483, 9.979], [2.727, 3.126, 16.748], [0.319, 4.764, 12.608], [1.208, 3.423, 16.246], [3.048, 0.698, 12.48], [8.958, 0.967, 9.796], [2.157, 10.075, 13.26], [4.376, 4.826, 8.359], [3.491, 6.233, 12.035], [6.687, 7.375, 11.944], [1.961, 1.981, 12.578], [0.631, 4.623, 9.67], [0.984, 4.418, 8.115], [3.225, 0.391, 10.901], [4.386, 1.075, 13.267], [9.368, 2.627, 7.608], [9.201, 5.018, 15.378], [7.318, 6.586, 5.454], [1.026, 5.926, 5.858], [5.529, 4.662, 5.998], [9.173, 1.91, 18.254], [3.955, 6.822, 21.648], [6.442, 1.576, 23.407], [3.955, 10.321, 21.65], [3.343, 5.484, 16.877], [6.484, 6.822, 21.451], [1.237, 6.818, 21.472], [1.322, 5.084, 16.088], [6.441, 5.073, 23.405], [3.642, 1.568, 23.468], [5.178, 1.556, 19.777], [8.882, 8.57, 23.471], [1.196, 5.068, 23.428], [6.442, 8.578, 23.401], [9.211, 3.315, 21.656], [2.412, 5.141, 18.712], [6.454, 10.185, 19.373], [4.062, 8.703, 17.319], [5.207, 8.565, 19.8], [0.167, 5.067, 19.905], [7.368, 6.244, 17.622], [6.484, 10.329, 21.447], [2.494, 6.819, 23.051], [2.938, 7.31, 16.093], [1.294, 6.795, 19.381], [8.754, 3.22, 14.851], [10.329, 1.567, 21.951], [3.967, 1.513, 17.798], [7.735, 10.32, 23.035], [7.64, 1.291, 19.345], [1.238, 10.32, 21.47], [5.63, 5.023, 19.815], [2.688, 10.376, 17.527], [2.493, 3.318, 23.051], [0.714, 7.351, 14.366], [10.326, 5.067, 21.953], [7.715, 8.515, 19.227], [7.734, 6.82, 23.038], [2.493, 10.319, 23.052], [9.211, 10.318, 21.654], [0.108, 8.652, 19.822], [2.599, 1.859, 19.274], [6.486, 3.318, 21.448], [1.357, 3.43, 19.386], [4.648, 1.413, 15.667], [5.4, 3.094, 17.575], [7.734, 3.316, 23.037], [3.642, 8.569, 23.467], [5.073, 5.072, 21.932], [10.309, 6.522, 15.891], [6.208, 6.854, 19.16], [1.239, 3.313, 21.469], [3.957, 3.32, 21.652], [8.35, 10.238, 15.832], [6.475, 3.208, 19.307], [0.426, 2.743, 15.006], [5.072, 8.573, 21.929], [5.074, 1.571, 21.931], [9.314, 10.306, 17.706], [1.198, 8.57, 23.428], [8.88, 5.066, 23.469], [4.579, 6.67, 17.926], [10.327, 8.569, 21.953], [8.479, 1.84, 16.258], [10.534, 1.682, 19.772], [8.208, 3.606, 18.55], [1.198, 1.571, 23.428], [8.884, 1.566, 23.47], [0.318, 3.129, 17.6], [9.212, 6.819, 21.659], [3.641, 5.071, 23.466], [2.61, 8.231, 18.915], [3.387, 4.726, 12.641], [6.159, 8.406, 16.902], [4.519, 4.704, 15.47], [9.354, 8.572, 18.411], [2.811, 8.254, 14.157], [0.287, 0.874, 13.287], [9.784, 10.388, 14.679], [1.98, 3.742, 12.138], [5.221, 10.431, 17.83], [5.555, 9.464, 13.136], [4.409, 6.919, 13.199], [1.673, 10.25, 19.361], [6.714, 10.713, 14.886], [10.531, 7.141, 17.799], [5.748, 5.551, 14.032], [0.44, 6.702, 12.628], [6.758, 3.647, 14.547], [5.4, 3.055, 15.684], [2.154, 7.161, 12.199], [8.697, 8.092, 16.266]]}, "run_times": ["melt and quench of 2 cells with the learned potential PET-MAD, 64 runs (164 atoms): 2,065 to 4,685 s each on 4 vCPUs (AMD EPYC, Intel Xeon).", "r²SCAN relaxation, 128 runs (164 atoms): 97 to 764 s each on 16 vCPUs (AMD EPYC, Intel Xeon).", "HSE06 single point, 4 runs (164 atoms): 404 to 773 s each on 16 vCPUs (AMD EPYC, Intel Xeon)."]}